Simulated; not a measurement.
{"formula": "Tl2CaPaTe4", "space_group": "P2/m", "property": "band gap", "method": {"name": "HSE06, without phonons or spin–orbit coupling", "program": "dft", "known_error": "We have no test on such magnets, and in our tests on four magnetic dioxides of actinides HSE06 missed the measured gap by 0.3 eV on average."}, "notes": ["Whether the gap is direct is judged in the zone of the magnetic cell, which is twice as large as the crystal's primitive cell and folds its bands.", "Spin–orbit coupling, which is left out, may narrow this gap.", "In our tests on 202 insulators with thallium, it took 0.15 eV off the gap in the median, and up to 1.0.", "HSE06 with spin–orbit coupling isn't set up here for magnets.", "The remaining notes are on the crystal's structure and ground state.", "Few compounds of Pa have been made, so a missing competing phase is likelier than usual.", "A partly filled 5f shell has several states in r²SCAN, and a calculation can end in one that is up to 0.1 eV per atom above the lowest, with another gap and another ranking of the magnetic orders.", "r²SCAN+rVV10 can choose the wrong magnetic order, or give one to a crystal that really has none."], "caution": "The crystal's structure or ground state is in some doubt; see the notes after the results.", "structure": {"cell": {"a": 7.757, "b": 4.463, "c": 8.484, "beta": 107.36}, "sites": [["Tl", "1a", 0, 0, 0], ["Tl", "1e", 0.5, 0.5, 0], ["Ca", "1f", 0, 0.5, 0.5], ["Pa", "1g", 0.5, 0, 0.5], ["Te", "2m", 0.25, 0, 0.7176], ["Te", "2n", 0.2665, 0.5, 0.2803]], "relaxed_in": "r²SCAN+rVV10", "starting_structure": "a calculated one from the Alexandria database"}, "values": {"band_gap_eV": 1.12, "gap_type": "indirect, but nearly direct", "least_direct_gap_eV": 1.14, "band_gap_with_spin_orbit_eV": null}, "ground_state": {"method": "r²SCAN+rVV10", "program": "dft", "energy_above_hull_meV_per_atom": 22, "band_gap_eV": 0.14, "band_gap_with_spin_orbit_eV": 0.0, "magnetic_order": "antiferromagnetic", "kind_of_order_is_decided_in_this_method": false}, "notes_on_the_results": {"notes": ["The remaining notes are on the crystal's structure and ground state.", "The ground state's moments on protactinium are the spins alone, without the orbital moments that spin–orbit coupling brings. The real moments on protactinium, and their order, may be quite different, or they may vanish.", "The magnetic order is undecided, since the lowest states are too close to rank with confidence."]}, "run_times": {"this_property": ["HSE06 single point with band energies, 2 runs (16 atoms, 18 k-points, bands at 8 k-points, spin-polarised): 11 to 16 min each on 32 vCPUs (Intel Xeon).", "PBEsol+U single point, 2 runs (16 atoms, 6 k-points, spin-polarised): 28 s to 4.0 min each on 4 vCPUs (Intel Xeon).", "PBEsol+U search for the lowest filling of the orbitals (16 atoms, 6 k-points, spin-polarised, light settings): 9.8 min on 4 vCPUs (Intel Xeon).", "Together these used 15 vCPU-hours."]}}